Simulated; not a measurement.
{"formula": "EuH2SiO4", "space_group": "I-42d", "property": "orbital make-up of the electronic states", "method": {"name": "r²SCAN, with Löwdin's projections of the states", "program": "our DFT code", "known_error": "In our tests on 61 crystals, our DFT code and VASP agreed within 0.05 eV on a centre and 1 point on a share nine times in ten, but another choice of orbitals often changes a share by 10 to 60% of itself, and typically moves a centre by 0.1 eV, or by 0.3 for an early metal's d and 0.7 for a metal's p."}, "notes": ["Our DFT code projects the states on free atoms' orbitals, made orthogonal by Löwdin's method, and our own script averages over energy, so counts and shares are approximate.", "A shell's centre is the mean energy of the middle 80% of its filled states, over all its element's atoms, and its marks are the means around their 10% and 90% points. Its count includes its share of the bonds, so a formally empty shell has one too.", "Energies are from the valence-band top, and states are counted down to −12 eV. A shell may have gaps between its marks, so its centre is a mean and needn't be a level. Weight in a distant band can pull a mark far out, and the centre too.", "The shares of the highest filled and the lowest empty state are means over any states that are degenerate with them. Those within 0.3 eV can differ, since a flatter band nearby can outweigh that state.", "The d shell of Eu is wide enough to take in part of the neighbours' states, so its weight in the filled states can be too high.", "These states are calculated without spin–orbit coupling, which would split Eu 4f.", "The remaining notes are on the crystal's structure and ground state.", "r²SCAN can make the volume of a compound of divalent Eu 5% too small.", "r²SCAN puts europium's filled 4f states too high, so the real gap may be much wider than r²SCAN's.", "r²SCAN can choose the wrong magnetic order, or give one to a crystal that really has none."], "caution": "Some of these results are doubtful; see the notes after them.", "structure": {"cell": {"a": 7.19, "c": 6.547}, "sites": [["Eu", "4a", 0, 0, 0], ["H", "8d", 0.3314, 0.25, 0.125], ["Si", "4b", 0, 0, 0.5], ["O", "16e", 0.083, 0.6651, 0.8962]], "relaxed_in": "r²SCAN", "starting_structure": "a calculated one, made by putting other elements into a structure from the Materials Project or the Crystallography Open Database and relaxing it with the learned potential PET-OMat"}, "values": {"filled_shells": {"Eu 5d": {"electrons_per_atom": 0.7, "centre_eV": -7.14, "lower_mark_eV": -10.0, "upper_mark_eV": -4.9}, "Eu 4f": {"electrons_per_atom": 7.0, "centre_eV": -0.09, "lower_mark_eV": -0.2, "upper_mark_eV": 0.0}, "H 1s": {"electrons_per_atom": 0.4, "centre_eV": -11.03, "lower_mark_eV": -11.8, "upper_mark_eV": -8.7}, "Si 3p": {"electrons_per_atom": 0.9, "centre_eV": -8.72, "lower_mark_eV": -11.1, "upper_mark_eV": -6.9}, "O 2p": {"electrons_per_atom": 5.0, "centre_eV": -7.24, "lower_mark_eV": -10.8, "upper_mark_eV": -5.5}}, "shares_within_0.3_eV_of_the_valence_band_top_percent": {"Eu 4f": 99}, "shares_within_0.3_eV_of_the_conduction_band_bottom_percent": {"H 1s": 5, "Eu 4f": 2, "O 2p": 2, "Eu 5d": 1, "the rest": 89}, "shares_of_the_highest_filled_state_percent": {"Eu 4f": 99, "O 2p": 1}, "shares_of_the_lowest_empty_state_percent": {"H 1s": 5, "Eu 4f": 3, "the rest": 91}, "other_spins_edge_below_the_valence_band_top_eV": 5.27, "other_spins_edge_above_the_conduction_band_bottom_eV": 0.26, "top_and_bottom_have_opposite_spins": false}, "ground_state": {"method": "r²SCAN", "program": "our DFT code", "energy_above_hull_meV_per_atom": 40, "magnetic_order": "ferromagnetic"}, "notes_on_the_results": {"notes": ["What a shell has below the lowest energy that is counted, as in the 2s bands of N, O and F, is left out, so its count can be short. That limit may run through a band here, so the marks and centres of H 1s, Si 3p and O 2p may depend on it.", "The rest of the states lies in shells that aren't named, such as most elements' outer s, or in no orbital, as between the atoms. At the conduction-band bottom it is so large that the named shells are a poor description. Most metals' empty p shells aren't projected on, so their neighbours' counts and shares take in part of that weight.", "The remaining notes are on the crystal's structure and ground state.", "Another structure of this formula, one from OQMD in space group Fdd2, lies 11 meV per atom below the crystal."]}, "run_times": {"this_property": ["Our DFT code, r²SCAN single point with density of states (16 atoms, 6×6×6 k-mesh, 12×12×12 k-mesh for the density of states, spin-polarised): 46 s on 16 vCPUs (Intel Xeon)."]}}